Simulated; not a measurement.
{"formula": "YNiAs", "space_group": "P-6m2", "property": "optical response and colour of a metal", "method": {"name": "r²SCAN", "program": "dft", "known_error": "In our tests on 21 metals, its reflectance near 633 nm missed the measured one by 4 percentage points in the median, but by 19 to 28 in copper, TiN and AuAl₂, and in an earlier test by 38 in VN."}, "notes": ["The spectrum is that of independent particles, without local fields or spin–orbit coupling. The free electrons' damping isn't calculated, but taken as 0.1 eV. The transitions between bands are smeared by 0.1 eV, and their lifetimes, which would smooth peaks and dips, are left out.", "A reflectance is a flat surface's at normal incidence, and the colour is that of its mirror reflection in daylight. They and ε are means over polarisations. The film is free-standing and has that mean ε, and the sunlight is AM1.5G. The sphere is far smaller than the wavelength, and a value for a range is a mean over photon energy. The dip is the lowest clear local minimum from 390 to 750 nm, and its place is only rough.", "The lowest plasmon is taken as the first energy at which ε₁ rises through zero with an ε₂ under 2, or under 5 if that zero is sharp. The strongest peak of energy loss can lie far higher. Over 8 eV ε₁ often grazes zero, so the plasmon can be many eV wide, and another zero could have counted. Its energy hasn't been tested against measurement."], "caution": "The crystal's structure or ground state is in some doubt; see the notes after the results.", "structure": {"cell": {"a": 4.008, "c": 3.933}, "sites": [["Y", "1a", 0, 0, 0], ["Ni", "1d", "1/3", "2/3", 0.5], ["As", "1f", "2/3", "1/3", 0.5]], "relaxed_in": "r²SCAN", "starting_structure": "a calculated one from the Materials Project"}, "values": {"unscreened_plasma_energy_of_free_electrons_eV": 3.94, "least_unscreened_plasma_energy_over_polarisations_eV": 3.77, "polarisation_of_plasmon_and_onset": "none, as they are those of the mean ε", "lowest_plasmon_eV": 15.62, "interband_onset_eV": null, "reflectance_percent": {"450 nm": 25, "550 nm": 40, "633 nm": 53, "650 nm": 54}, "permittivity_at_633_nm": {"ε1": -2.5, "ε2": 13}, "dip_in_reflectance": {"wavelength_nm": 450, "reflectance_percent": 25}, "interband_ε2": {"0.5 eV": 26, "0.75 eV": 2.1, "1 eV": 10, "1.25 eV": 16, "1.5 eV": 16, "2 eV": 12, "3 eV": 6.0, "5 eV": 8.6}, "plasmonic_quality_−ε1/ε2_at_633_nm": 0.19, "colour_CIELAB": {"L*": 70, "a*": 8, "b*": 21, "C*": 22}, "sunlight_absorbed_by_an_opaque_piece_percent": 54, "daylight_through_a_10_nm_film_percent": 46, "width_of_hyperbolic_range_eV": 0.0, "absorption_of_a_small_sphere_in_water_um2_per_um3": {"400 to 700 nm": 20, "700 to 1350 nm": 6.0}, "mean_interband_ε2_from_800_to_2500_nm": 12}, "ground_state": {"method": "r²SCAN", "program": "dft", "energy_above_hull_meV_per_atom": 44, "magnetic_order": "none"}, "notes_on_the_results": {"notes": ["The free electrons' plasma energy is 3.94 eV (4.0 across c and 3.8 along c). The mean ε₁ first rises through zero at 0.87 eV, but with an ε₂ of 6.8 that is too damped to count as a plasmon. The lowest zero that is sharp, or has little loss, is the plasmon at 15.62 eV. By axis, the lowest plasmons are: none under 8 eV (a zero at 0.87 eV is too damped) across c and 0.86 eV along c.", "Up to 8 eV, the mean ε₂ of the transitions between bands has local peaks of 26 at 0.4 eV, 19 at 1.7 eV, 12 at 4.2 eV and 11 at 6.9 eV. It is already over 1 at 0.3 eV, the lowest energy that is looked at, so no onset is given. A clear window, in which it stays under 1 just above the plasmon, is looked for only where the plasmon lies under 5 eV.", "At 633 nm, by axis, ε is −5.0 + 12i across c and 2.7 + 15i along c. Depending on the polarisation, it reflects 56% across c and 47% along c, a contrast of 9 points.", "Between 0.5 and 5 eV, a small sphere of it in water absorbs with its most prominent peak at 0.82 eV, where its cross-section for each volume is 17 μm² per μm³ and ε is −2.7 + 2.8i for the polarisation that absorbs most. By 5 eV that cross-section has risen further, to 49. The sphere's plasmon needs ε₁ near −3.5 and a small ε₂.", "From 1.71 eV to 2.11 eV, ε₁ is negative for one polarisation and positive for another, and that is the widest of several such stretches. But to count as hyperbolic it has to be larger in size than ε₂ in both, and no such range is 0.05 eV wide. Within that stretch it comes nearest at 1.81 eV, where ε is −4.0 + 18i across c and 4.4 + 19i along c.", "The remaining notes are on the crystal's structure and ground state.", "Another structure of this formula, one built by analogy with a form of DyNiAs, in space group P6_3/mmc, lies 5 meV per atom below the crystal."]}, "run_times": {"this_property": ["r²SCAN single point with independent-particle optics (3 atoms, 11×11×11 k-mesh, 50 bands, k·p interpolation between the k-points): 31 s on 4 vCPUs (AMD EPYC)."]}}